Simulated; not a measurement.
{"formula": "HgVSbI6", "space_group": "P312", "property": "band gap", "method": {"name": "HSE06, without phonons or spin–orbit coupling", "program": "dft", "known_error": "In our tests HSE06 left no gap in two magnets that are measured to have one of about 1 eV or more."}, "notes": ["The calculation keeps the crystal's symmetry, so it could miss a gap that needs orbitals or charges to order, or atoms to pair.", "The remaining notes are on the crystal's structure and ground state.", "r²SCAN+U+rVV10 can choose the wrong magnetic order, or give one to a crystal that really has none."], "caution": "Some of these results are doubtful; see the notes after them.", "values": {"band_gap_eV": 0.0, "sizes_of_the_largest_moments_within_atomic_spheres_μB": {"V": 2.63, "Hg": 0.35}}, "structure": {"cell": {"a": 7.429, "c": 7.101}, "sites": [["Hg", "1a", 0, 0, 0], ["V", "1d", "1/3", "2/3", 0.5], ["Sb", "1f", "2/3", "1/3", 0.5], ["I", "6l", 0.0145, 0.3623, 0.7391]], "relaxed_in": "r²SCAN+U+rVV10 (U = 1 eV on V)", "starting_structure": "a calculated one from the Alexandria database"}, "ground_state": {"method": "r²SCAN+U+rVV10", "program": "dft", "energy_above_hull_meV_per_atom": 112, "band_gap_eV": 0.0, "band_gap_with_spin_orbit_eV": 0.0, "magnetic_order": "ferromagnetic", "kind_of_order_is_decided_in_this_method": false}, "notes_on_the_results": {"notes": ["It isn't counted as a half-metal in HSE06: the minority spin has a gap of 1.71 eV, but the Fermi level lies at or beyond its lower edge.", "HSE06's run for the gap ends with other moments than the ground state's: the net moment per formula unit goes from 2.58 to 2.01 μB and some moments are opposed to the others.", "The remaining notes are on the crystal's structure and ground state.", "The crystal's relaxation moved far from the starting structure.", "The crystal's strongest bonds, judged by their lengths, formed layers before its relaxation, and now form a three-dimensional network.", "The magnetic order is undecided, since the lowest states are too close to rank with confidence.", "The crystal comes out as a metal with its U, which suits insulators: a U favours moments, and an order of charges or orbitals that would open a gap can be missed."]}, "run_times": {"this_property": ["HSE06 single point with band energies, 2 runs (9 atoms, 60 k-points, bands at 10 k-points, spin-polarised): 2.8 to 3.2 min each on 32 vCPUs (Intel Xeon).", "PBEsol+U single point, 2 runs (9 atoms, 8 k-points, spin-polarised): 15 to 24 s each on 4 vCPUs (Intel Xeon).", "PBEsol+U search for the lowest filling of the orbitals (9 atoms, 8 k-points, spin-polarised, light settings): 28 s on 4 vCPUs (Intel Xeon).", "Together these used 3.3 vCPU-hours."]}}